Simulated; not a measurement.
{"formula": "TiNi", "space_group": "Pm-3m", "property": "formation and cohesive energy", "units": {"formation energy": "eV per atom", "cohesive energy": "eV per atom"}, "notes": ["These energies are for 0 K, without zero-point motion, and without spin–orbit coupling unless their method names it.", "The starting structure is a calculated one from the Materials Project, with 2 atoms in the primitive cell.", "Each ground state has the lowest of a few collinear magnetic orders, which needn't be the real crystal's.", "A method without structure_from relaxed the crystal itself. Its time sums all of its runs on this crystal, with any search of magnetic orders. A method with structure_from starts from that ground state, whose runs its time leaves out, and so does one with relaxed_again_from, which then relaxes the crystal by its own method. Runs on elements and free atoms, which many crystals share, are mostly left out too. Machines differ, so like runs' times can differ severalfold. K-points are counted before symmetry."], "notes_on_several_methods": [{"methods": ["HSE06", "HSE06+D3", "HSEsol", "r²SCAN0", "r²SCANh"], "note": "Elemental Ni's magnetic order and energy are in doubt, since its d orbitals have several states. In our tests in HSE06, a ferromagnet of lower symmetry lay 0.05 eV per atom below the cubic one that was compared."}], "calculated": {"learned potentials": [{"method": "MACE-MPA-0 (a learned potential that was trained on PBE), at its own relaxed structure and not DFT's", "program": "UPET 0.3.1; MACE 0.3.16; ASE 3.30", "values": {"formation energy": -0.352}, "vCPU_hours": 0.86, "longest_run": "The learned potentials MACE-MPA-0, PET-MAD, PET-OMat and PET-OMATPES, relaxation in each (40 atoms): 49 s on 4 vCPUs (AMD EPYC)", "time_is_shared_with": ["PET-OMATPES", "PET-OMat"]}, {"method": "PET-OMat (a learned potential that was trained on PBE), at its own relaxed structure and not DFT's", "program": "UPET 0.3.1; MACE 0.3.16; ASE 3.30", "values": {"formation energy": -0.357}, "vCPU_hours": 0.86, "longest_run": "The learned potentials MACE-MPA-0, PET-MAD, PET-OMat and PET-OMATPES, relaxation in each (40 atoms): 49 s on 4 vCPUs (AMD EPYC)", "time_is_shared_with": ["PET-OMATPES", "MACE-MPA-0"]}, {"method": "PET-OMATPES (a learned potential that was trained on r²SCAN), at its own relaxed structure and not DFT's", "program": "UPET 0.3.1; MACE 0.3.16; ASE 3.30", "values": {"formation energy": -0.334}, "vCPU_hours": 0.86, "longest_run": "The learned potentials MACE-MPA-0, PET-MAD, PET-OMat and PET-OMATPES, relaxation in each (40 atoms): 49 s on 4 vCPUs (AMD EPYC)", "time_is_shared_with": ["PET-OMat", "MACE-MPA-0"]}], "the local density approximation": [{"method": "LDA", "program": "our DFT code", "notes": ["Its PAW files were made for PBE, and in tests two programs' LDA formation energies typically differed by 0.01 eV per atom, and by 0.02 in oxides."], "values": {"formation energy": -0.369}, "magnetic_order": "none", "vCPU_hours": 0.089, "longest_run": "Our DFT code, LDA single point (4 atoms, 1,000 k-points, spin-polarised, light settings): 17 s on 4 vCPUs (Intel Xeon)"}], "GGAs": [{"method": "AM05", "program": "VASP 6.6.1", "values": {"formation energy": -0.351}, "magnetic_order": "none"}, {"method": "BLYP", "program": "our DFT code", "values": {"formation energy": -0.385}, "magnetic_order": "none", "vCPU_hours": 0.1, "longest_run": "Our DFT code, BLYP single point (4 atoms, 1,024 k-points, spin-polarised, light settings): 24 s on 4 vCPUs (AMD EPYC)"}, {"method": "PBE", "program": "VASP 6.6.1", "values": {"formation energy": -0.362}, "magnetic_order": "none"}, {"method": "PBE", "program": "our DFT code", "values": {"formation energy": -0.359}, "magnetic_order": "none", "vCPU_hours": 0.092, "longest_run": "Our DFT code, PBE single point (4 atoms, 1,024 k-points, spin-polarised, light settings): 19 s on 4 vCPUs (AMD EPYC)"}, {"method": "PBEsol", "program": "our DFT code", "values": {"formation energy": -0.36}, "magnetic_order": "none", "vCPU_hours": 0.067, "longest_run": "Our DFT code, PBEsol single point (4 atoms, 1,024 k-points, spin-polarised, light settings): 8 s on 4 vCPUs (AMD EPYC)"}, {"method": "PBEsol", "program": "VASP 6.6.1", "values": {"formation energy": -0.362}, "magnetic_order": "none"}, {"method": "revPBE", "program": "our DFT code", "values": {"formation energy": -0.352}, "magnetic_order": "none", "vCPU_hours": 0.12, "longest_run": "Our DFT code, revPBE single point (4 atoms, 1,024 k-points, spin-polarised, light settings): 36 s on 4 vCPUs (Intel Xeon)"}, {"method": "RPBE", "program": "our DFT code", "values": {"formation energy": -0.349}, "magnetic_order": "none", "vCPU_hours": 0.1, "longest_run": "Our DFT code, RPBE single point (4 atoms, 1,024 k-points, spin-polarised, light settings): 20 s on 4 vCPUs (AMD EPYC)"}], "GGAs with dispersion forces": [{"method": "BEEF-vdW", "program": "VASP 6.6.1", "values": {"formation energy": -0.35}, "magnetic_order": "none"}, {"method": "optB86b-vdW", "program": "VASP 6.6.1", "values": {"formation energy": -0.369}, "magnetic_order": "none"}, {"method": "optB88-vdW", "program": "VASP 6.6.1", "values": {"formation energy": -0.385}, "magnetic_order": "none"}, {"method": "PBE+D3", "program": "our DFT code", "values": {"formation energy": -0.369}, "magnetic_order": "none", "vCPU_hours": 0.081, "longest_run": "Our DFT code, PBE+D3 single point (4 atoms, 1,024 k-points, spin-polarised, light settings): 15 s on 4 vCPUs (Intel Xeon)"}, {"method": "rev-vdW-DF2", "program": "VASP 6.6.1", "values": {"formation energy": -0.374}, "magnetic_order": "none"}, {"method": "revPBE+D3", "program": "our DFT code", "values": {"formation energy": -0.374}, "magnetic_order": "none", "vCPU_hours": 0.087, "longest_run": "Our DFT code, revPBE+D3 single point (4 atoms, 1,024 k-points, spin-polarised, light settings): 11 s on 4 vCPUs (AMD EPYC)"}, {"method": "rVV10", "program": "VASP 6.6.1", "values": {"formation energy": -0.363}, "magnetic_order": "none"}, {"method": "vdW-DF-cx", "program": "VASP 6.6.1", "values": {"formation energy": -0.366}, "magnetic_order": "none"}, {"method": "vdW-DF2", "program": "VASP 6.6.1", "values": {"formation energy": -0.38}, "magnetic_order": "none"}, {"method": "vdW-DF3-opt2", "program": "VASP 6.6.1", "values": {"formation energy": -0.375}, "magnetic_order": "none"}, {"method": "BEEF-vdW, with its ensemble's spread", "program": "VASP 6.6.1", "relaxed_again_from": "r²SCAN", "uncertainty_of_the_calculation": {"formation energy": 0.04}, "values": {"formation energy": -0.35}}], "meta-GGAs": [{"method": "LAK", "program": "VASP 6.6.1", "values": {"formation energy": -0.312}, "magnetic_order": "antiferromagnetic", "notes_on_the_results": {"notes": ["Its relaxed structure has space group P4/mmm.", "Its formation energy is from ω-Ti (space group P6/mmm, ferrimagnetic in LAK, unlike the real metal; LAK puts this form 16 meV per atom lower than hcp Ti) and ferromagnetic fcc Ni (space group Fm-3m)."]}}, {"method": "MS2", "program": "VASP 6.6.1", "notes": ["In our tests on magnetic metals, MS2's runs in VASP on one structure settled in states up to 0.17 eV per atom apart."], "values": {"formation energy": -0.325}, "magnetic_order": "antiferromagnetic"}, {"method": "OFR2", "program": "VASP 6.6.1", "notes": ["In our tests this functional took one or more elements, which it isn't run on, to energies that seem too low by over 0.1 eV per atom. A compound could do the same."], "values": {"formation energy": -0.357}, "magnetic_order": "none"}, {"method": "revTPSS", "program": "VASP 6.6.1", "notes": ["In our tests this functional took one or more elements, which it isn't run on, to energies that seem too low by over 0.1 eV per atom. A compound could do the same."], "values": {"formation energy": -0.336}, "magnetic_order": "none"}, {"method": "r²SCAN", "program": "our DFT code", "notes": ["Its formation energy is from ω-Ti (space group P6/mmm, lower in r²SCAN than its usual form) and ferromagnetic fcc Ni (space group Fm-3m)."], "values": {"formation energy": -0.329, "cohesive energy": 5.0}, "magnetic_order": "none", "vCPU_hours": 0.26, "longest_run": "Our DFT code, r²SCAN relaxation (2 atoms, 3,456 k-points, spin-polarised, 3 steps): 48 s on 4 vCPUs (Intel Xeon)"}, {"method": "r²SCAN", "program": "VASP 6.6.1", "notes": ["Its formation energy is from ω-Ti (space group P6/mmm, lower in r²SCAN than its usual form) and ferromagnetic fcc Ni (space group Fm-3m)."], "values": {"formation energy": -0.329, "cohesive energy": 4.98}, "magnetic_order": "none"}, {"method": "r²SCAN", "program": "ABINIT 10.8.3", "notes": ["Its formation energy is from ω-Ti (space group P6/mmm, lower in r²SCAN than its usual form) and ferromagnetic fcc Ni (space group Fm-3m)."], "values": {"formation energy": -0.329}, "magnetic_order": "none"}, {"method": "r²SCAN+D3", "program": "our DFT code", "values": {"formation energy": -0.336}, "magnetic_order": "none", "vCPU_hours": 0.35, "longest_run": "Our DFT code, r²SCAN+D3 relaxation (2 atoms, 3,456 k-points, spin-polarised, 4 steps): 85 s on 4 vCPUs (Intel Xeon)"}, {"method": "r²SCAN+D4", "program": "our DFT code", "values": {"formation energy": -0.321}, "magnetic_order": "none", "vCPU_hours": 0.24, "longest_run": "Our DFT code, r²SCAN+D4 relaxation (2 atoms, 3,456 k-points, spin-polarised, 3 steps): 41 s on 4 vCPUs (AMD EPYC)"}, {"method": "r²SCAN+rVV10", "program": "our DFT code", "values": {"formation energy": -0.328, "cohesive energy": 5.24}, "magnetic_order": "none", "vCPU_hours": 0.35, "longest_run": "Our DFT code, r²SCAN+rVV10 single point (4 atoms, 1,024 k-points, spin-polarised, light settings): 71 s on 4 vCPUs (Intel Xeon)", "notes_on_the_results": {"notes": ["Its formation energy is from ω-Ti (space group P6/mmm, lower in r²SCAN+rVV10 than its usual form) and ferromagnetic fcc Ni (space group Fm-3m)."]}}, {"method": "r²SCAN-L", "program": "VASP 6.6.1", "notes": ["In our tests this functional took one or more elements, which it isn't run on, to energies that seem too low by over 0.1 eV per atom. A compound could do the same."], "values": {"formation energy": -0.332}, "magnetic_order": "none"}], "hybrid functionals": [{"method": "HSE06", "program": "our DFT code", "values": {"formation energy": -0.413}, "magnetic_order": "ferromagnetic", "vCPU_hours": 1.9, "longest_run": "Our DFT code, HSE06 relaxation (2 atoms, 1,458 k-points, spin-polarised, 4 steps): 2.6 min on 16 vCPUs (AMD EPYC)", "notes_on_the_results": {"notes": ["Its formation energy is from ω-Ti (space group P6/mmm, ferrimagnetic in the lowest state that our search found in HSE06, unlike the real metal; HSE06 puts this form 38 meV per atom lower than hcp Ti) and fcc Ni (space group Fm-3m, antiferromagnetic in the lowest state that our search found in HSE06, unlike the real metal)."]}}, {"method": "HSE06+D3", "program": "our DFT code", "values": {"formation energy": -0.431}, "magnetic_order": "ferromagnetic", "vCPU_hours": 3.1, "longest_run": "Our DFT code, HSE06+D3 relaxation (2 atoms, 13×13×13 k-mesh, spin-polarised, 3 steps): 6.5 min on 16 vCPUs (Intel Xeon)", "notes_on_the_results": {"notes": ["Its formation energy is from ω-Ti (space group P6/mmm, ferrimagnetic in the lowest state that our search found in HSE06+D3, unlike the real metal; HSE06+D3 puts this form 37 meV per atom lower than hcp Ti) and ferromagnetic fcc Ni (space group Fm-3m)."]}}, {"method": "HSEsol", "program": "our DFT code", "values": {"formation energy": -0.403}, "magnetic_order": "ferromagnetic", "vCPU_hours": 1.3, "longest_run": "Our DFT code, HSEsol relaxation (2 atoms, 1,458 k-points, spin-polarised, 3 steps): 1.7 min on 16 vCPUs (AMD EPYC)", "notes_on_the_results": {"notes": ["Its formation energy is from ω-Ti (space group P6/mmm, ferrimagnetic in the lowest state that our search found in HSEsol, unlike the real metal; HSEsol puts this form 27 meV per atom lower than hcp Ti) and ferromagnetic fcc Ni (space group Fm-3m)."]}}, {"method": "r²SCAN0", "program": "our DFT code", "values": {"formation energy": -0.494}, "magnetic_order": "ferromagnetic", "vCPU_hours": 1.7, "longest_run": "Our DFT code, r²SCAN0 relaxation (2 atoms, 1,458 k-points, spin-polarised, 4 steps): 2.8 min on 16 vCPUs (AMD EPYC)", "notes_on_the_results": {"notes": ["Its formation energy is from ω-Ti (space group P6/mmm, ferrimagnetic in the lowest state that our search found in r²SCAN0, unlike the real metal; r²SCAN0 puts this form 99 meV per atom lower than hcp Ti) and fcc Ni (space group Fm-3m, antiferromagnetic in the lowest state that our search found in r²SCAN0, unlike the real metal)."]}}, {"method": "r²SCANh", "program": "our DFT code", "values": {"formation energy": -0.381}, "magnetic_order": "ferromagnetic", "vCPU_hours": 2.5, "longest_run": "Our DFT code, r²SCANh relaxation (2 atoms, 1,458 k-points, spin-polarised, 4 steps): 5.9 min on 16 vCPUs (AMD EPYC)", "notes_on_the_results": {"notes": ["Its formation energy is from ω-Ti (space group P6/mmm, ferrimagnetic in the lowest state that our search found in r²SCANh, unlike the real metal; r²SCANh puts this form 41 meV per atom lower than hcp Ti) and ferromagnetic fcc Ni (space group Fm-3m)."]}}], "the RPA": [{"method": "RPA", "program": "VASP 6.6.1", "structure_from": "r²SCAN", "qualified_as": {"formation energy": "from hcp Ti"}, "uncertainty_of_the_calculation": {"formation energy": 0.04, "cohesive energy": 0.43}, "notes": ["The RPA's orbitals, r²SCAN's and not PBEsol's, were chosen here partly because they matched measured energies and volumes slightly better, in tests that may have included this crystal."], "values": {"formation energy": -0.33, "cohesive energy": 4.76}}]}, "without_a_value": [{"methods": ["PBE0 in our DFT code"], "why": "It gave no result. The electrons lost their state as the crystal relaxed in PBE0."}, {"methods": ["PBE+U in our DFT code"], "why": "Our set-up doesn't run it: PBE+U's Hubbard U and elements' energies were fitted to oxides, and don't hold in an alloy."}, {"methods": ["SCAN in VASP"], "why": "Our set-up doesn't run it."}, {"methods": ["AFQMC on cohesion, on r²SCAN in our DFT code"], "why": "Our set-up doesn't run it: This set-up of AFQMC has no energy for a free atom of Ni."}, {"methods": ["diffusion Monte Carlo on cohesion, on r²SCAN in our DFT code"], "why": "Our set-up doesn't run it: As it's set up here, diffusion Monte Carlo takes only an insulator without moments, and this crystal isn't one."}]}